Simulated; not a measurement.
{"formula": "Ga2Se5", "space_group": "C2/m", "property": "shifts of the vibrations at Γ with pressure", "method": {"name": "harmonic modes at Γ, from force constants by displacements in r²SCAN+rVV10, in cells with 2% less and more volume, with the shape and atoms relaxed", "program": "The DFT code, with our own scripts for the modes and their slopes", "known_error": "In our tests on 14 insulators without moments, half of 62 measured slopes, all under 10 cm⁻¹ per GPa, were met within 0.4, and nine in ten within 1.1."}, "notes": ["A Grüneisen parameter is −d ln ν/d ln V, and a slope is that times the frequency over the bulk modulus, both at zero pressure and 0 K.", "A line whose frequency is imaginary or zero is given no shift.", "In our tests, two codes' Grüneisen parameters differed by up to 0.15 for lines above 170 cm⁻¹, and mostly by up to 0.4 for those from 90 to 150, and none under 90 was compared. For a line near 90 cm⁻¹ that pressure softens fast, they were −5.9 and −4.4.", "Polar modes are taken at their transverse frequencies.", "The cell's angles change too, so the axes' changes needn't add up to the volume's.", "A negative frequency is an imaginary one.", "The remaining notes are on the crystal's structure and ground state.", "The gap in r²SCAN+rVV10 is typically 20 to 30% too narrow, by our tests."], "caution": "Some of these results are doubtful; see the notes after them.", "structure": {"cell": {"a": 12.459, "b": 3.781, "c": 9.109, "beta": 125.78}, "sites": [["Ga", "4i", 0.3789, 0, 0.6026], ["Se", "2a", 0, 0, 0], ["Se", "4i", 0.1797, 0, 0.6031], ["Se", "4i", 0.4145, 0, 0.115]], "relaxed_in": "r²SCAN+rVV10", "starting_structure": "a calculated one from the Open Quantum Materials Database"}, "values": {"highest_mode_slope_cm-1_per_GPa": null, "highest_mode_gruneisen_parameter": null, "least_gruneisen_parameter_of_modes_from_50_cm-1": null, "modes": [{"frequency_cm-1": -67, "symmetry": "Au", "allowed_in": "infrared", "gruneisen_parameter": null, "slope_cm-1_per_GPa": null, "kinetic_energy_and_motion": "Se 100%"}, {"frequency_cm-1": 59, "symmetry": "Bu", "allowed_in": "infrared", "gruneisen_parameter": null, "slope_cm-1_per_GPa": null, "kinetic_energy_and_motion": "Se 82%, Ga 18%"}, {"frequency_cm-1": 64, "symmetry": "Au", "allowed_in": "infrared", "gruneisen_parameter": null, "slope_cm-1_per_GPa": null, "kinetic_energy_and_motion": "Se 76%, Ga 24%"}, {"frequency_cm-1": 68, "symmetry": "Ag", "allowed_in": "Raman", "gruneisen_parameter": null, "slope_cm-1_per_GPa": null, "kinetic_energy_and_motion": "Se 62%, Ga 38%"}, {"frequency_cm-1": 91, "symmetry": "Bg", "allowed_in": "Raman", "gruneisen_parameter": null, "slope_cm-1_per_GPa": null, "kinetic_energy_and_motion": "Ga 54%, Se 46%"}, {"frequency_cm-1": 114, "symmetry": "Ag", "allowed_in": "Raman", "gruneisen_parameter": null, "slope_cm-1_per_GPa": null, "kinetic_energy_and_motion": "Se 55%, Ga 45%"}, {"frequency_cm-1": 135, "symmetry": "Bu", "allowed_in": "infrared", "gruneisen_parameter": null, "slope_cm-1_per_GPa": null, "kinetic_energy_and_motion": "Se 94%"}, {"frequency_cm-1": 143, "symmetry": "Bg", "allowed_in": "Raman", "gruneisen_parameter": null, "slope_cm-1_per_GPa": null, "kinetic_energy_and_motion": "Se 100%"}, {"frequency_cm-1": 162, "symmetry": "Ag", "allowed_in": "Raman", "gruneisen_parameter": null, "slope_cm-1_per_GPa": null, "kinetic_energy_and_motion": "Se 97%"}, {"frequency_cm-1": 164, "symmetry": "Bu", "allowed_in": "infrared", "gruneisen_parameter": null, "slope_cm-1_per_GPa": null, "kinetic_energy_and_motion": "Se 82%, Ga 18%"}, {"frequency_cm-1": 188, "symmetry": "Ag", "allowed_in": "Raman", "gruneisen_parameter": null, "slope_cm-1_per_GPa": null, "kinetic_energy_and_motion": "Se 60%, Ga 40%; stretches Ga–Se"}, {"frequency_cm-1": 194, "symmetry": "Bu", "allowed_in": "infrared", "gruneisen_parameter": null, "slope_cm-1_per_GPa": null, "kinetic_energy_and_motion": "Se 100%"}, {"frequency_cm-1": 199, "symmetry": "Ag", "allowed_in": "Raman", "gruneisen_parameter": null, "slope_cm-1_per_GPa": null, "kinetic_energy_and_motion": "Se 95%; stretches Ga–Se"}, {"frequency_cm-1": 202, "symmetry": "Au", "allowed_in": "infrared", "gruneisen_parameter": null, "slope_cm-1_per_GPa": null, "kinetic_energy_and_motion": "Ga 50%, Se 50%; stretches Ga–Se"}, {"frequency_cm-1": 207, "symmetry": "Bg", "allowed_in": "Raman", "gruneisen_parameter": null, "slope_cm-1_per_GPa": null, "kinetic_energy_and_motion": "Se 54%, Ga 46%; stretches Ga–Se"}, {"frequency_cm-1": 249, "symmetry": "Bu", "allowed_in": "infrared", "gruneisen_parameter": null, "slope_cm-1_per_GPa": null, "kinetic_energy_and_motion": "Se 50%, Ga 50%; stretches Ga–Se"}, {"frequency_cm-1": 290, "symmetry": "Bu", "allowed_in": "infrared", "gruneisen_parameter": null, "slope_cm-1_per_GPa": null, "kinetic_energy_and_motion": "Ga 56%, Se 44%; stretches Ga–Se"}, {"frequency_cm-1": 310, "symmetry": "Ag", "allowed_in": "Raman", "gruneisen_parameter": null, "slope_cm-1_per_GPa": null, "kinetic_energy_and_motion": "Ga 68%, Se 32%; stretches Ga–Se"}], "bulk_modulus_GPa": 21, "percent_change_of_axes_for_1_percent_of_volume": {"a": 0.55, "b": 0.09, "c": 0.52}}, "ground_state": {"method": "r²SCAN+rVV10", "program": "dft", "energy_above_hull_meV_per_atom": 33, "magnetic_order": "none"}, "notes_on_the_results": {"notes": ["An imaginary frequency means that in r²SCAN+rVV10 the crystal would distort along that vibration. Moving the atoms along the vibration at 67i cm⁻¹ would lower the space group to C2.", "No shift counts as a value, since the structure is unstable as calculated.", "Its harmonic spectrum, by frozen waves, has a mode of 67i cm⁻¹ at Γ, so the crystal may distort at 0 K, and all of this is for the undistorted structure.", "The remaining notes are on the crystal's structure and ground state.", "An estimate puts this formula's other structure higher. It rests on a stored DFT result in the DFT code's r²SCAN+D4, shifted by a fit to the scale of the DFT code's r²SCAN+rVV10. Only the shift depends on a structure that a learned potential relaxed."]}, "run_times": {"this_property": ["r²SCAN+rVV10 relaxation in a fixed cell, 9 runs (7 atoms, 225 k-points): from 5 s (1 step) to 13 s (4 steps) on 16 vCPUs (AMD EPYC), summing to 86 s.", "r²SCAN+rVV10 finite-difference Γ-point phonons with their ground state, 3 runs (7 atoms, 108 k-points): 43 to 50 s each on 16 vCPUs (AMD EPYC), summing to 2.4 min.", "Together these used 61 vCPU-minutes."]}}